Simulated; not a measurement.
{"formula": "BaNi2Sn2", "space_group": "C2/m", "property": "Mössbauer parameters", "of": {"nucleus": "119Sn"}, "method": {"name": "r²SCAN", "program": "dft", "known_error": "In our tests its isomer shifts missed 27 measured ones by 0.12 mm/s on average, and its splittings were typically a quarter off, and too large for tin(II)."}, "notes": ["The parameters are for atoms at rest. Velocities are for the γ ray of 23.87 keV. The splitting has the sign of eQVzz, for the excited level's tabulated quadrupole moment Q of −132 mb (Stone, IAEA, INDC(NDS)-0833, 2021).", "The isomer shift is against CaSnO₃ or SnO₂, from the density at the nucleus by a straight line that is fitted to the measured shifts of 27 sites. How well it ranks similar crystals hasn't been tested.", "Spin–orbit coupling is left out, which can move the gradients at and beside Sn. In our tests it moved some heavy elements' by next to nothing, and Bi's in Bi₂Se₃ by over half."], "structure": {"cell": {"a": 11.752, "b": 4.399, "c": 4.729, "beta": 107.39}, "sites": [["Ba", "2a", 0, 0, 0], ["Ni", "4i", 0.2507, 0, 0.8408], ["Sn", "4i", 0.3371, 0, 0.3963]], "relaxed_in": "r²SCAN", "starting_structure": "a calculated one, made by putting other elements into a structure from the Materials Project or the Crystallography Open Database and relaxing it with the learned potential PET-OMat"}, "values": {"sites": {"Sn": {"isomer_shift_mm_per_s": 1.93, "quadrupole_splitting_mm_per_s": -1.47, "Vzz_1e21_V_per_m2": 17.2, "asymmetry": 0.42, "Vzz_axis": "along a"}}}, "ground_state": {"method": "r²SCAN", "program": "dft", "energy_above_hull_meV_per_atom": 30, "magnetic_order": "none"}, "notes_on_the_results": {"notes": ["By Löwdin's projections, Sn's valence shell holds 1.46 s and 2.90 p electrons, of which the p orbital along the axis of Vzz holds 0.88 electrons, and the two across it 1.01 each on average. These counts move charge from anions to cations, so they compare only between sites with like neighbours, and to about 0.03 electron. In our tests an imbalance of under 0.2 electron followed the gradient poorly. In a few test crystals an s electron was worth about +3.6 mm/s of shift, and a p electron −0.4."]}, "run_times": {"this_property": ["r²SCAN single point with electric field gradients, 2 runs (5 atoms): 13 s (1,620 k-points) and 23 s (3,600 k-points) on 16 vCPUs (AMD EPYC).", "r²SCAN single point (5 atoms, 864 k-points): 37 s on 4 vCPUs (AMD EPYC).", "Together these used 12 vCPU-minutes."]}}